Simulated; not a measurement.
{"formula": "RbNa2BO3", "space_group": "Pmmn", "property": "point defect", "of": {"defect": "Be on B's site"}, "method": {"name": "HSE06 supercell at one k-point, with the atoms held where r²SCAN left them after a search in PBEsol, and corrected for its size", "program": "VASP 6.6.1, with our DFT code for the band gap and the permittivities, and pydefect 0.10.1 for the correction", "known_error": "Only two deep acceptors' levels were checked, which were 0.06 and 0.13 eV deeper than measured; it binds localised holes less deeply than our study in r²SCAN, by up to 2 eV in the widest gaps."}, "notes": ["Charges from +1 to −1 were calculated, in a supercell of 56 atoms whose images lie 10.0 Å apart. There, at one mean-value k-point, away from Γ, VASP relaxed eight defect structures with PBEsol, and then, with r²SCAN, the best at each charge that the defect held. A relaxation stops, often at its first step in the second functional, once it is predicted to gain under 4 meV more in the first or 8 meV in the second, and that gain is counted. One that runs out of steps may have up to 50 meV left. The size correction (after Kumagai and Oba) uses a static permittivity of 6.0 to 7.1 by axis.", "Only the nearest neighbours are listed, so longer bonds may be left out.", "The remaining notes are on the crystal's structure and ground state.", "The gap in r²SCAN is typically 20 to 30% too narrow, by our tests."], "caution": "Some of these results are doubtful; see the notes after them.", "values": {"host_band_gap_eV": 4.85, "stable_charges": [0, -1], "further_charges_may_be_stable": true, "transition_levels": [{"charges": "0/-1", "above_valence_band_eV": 1.34, "below_conduction_band_eV": 3.51}]}, "structure": {"origin_choice": 2, "cell": {"a": 5.668, "b": 6.084, "c": 5.526}, "sites": [["Rb", "2a", 0.25, 0.25, 0.1104], ["Na", "4e", 0.25, 0.5187, 0.6343], ["B", "2b", 0.25, 0.75, 0.2133], ["O", "2b", 0.25, 0.75, 0.9639], ["O", "4f", 0.5398, 0.25, 0.655]], "relaxed_in": "r²SCAN", "starting_structure": "a measured one from the Crystallography Open Database"}, "ground_state": {"method": "r²SCAN", "program": "our DFT code", "energy_above_hull_meV_per_atom": 0, "magnetic_order": "none"}, "notes_on_the_results": {"notes": ["VASP then ran HSE06 on two of the defect's structures and on the perfect cell, with the atoms held. Those are the states that were stable in r²SCAN or might become so, and the hybrid hasn't tested any other charge. The valence-band top is the perfect cell's highest level, moved by r²SCAN's step from its k-point to the true top, and the gap of 4.9 eV is HSE06's by our DFT code.", "As the Fermi level rises through the gap, the defect's charge goes from 0 to −1. (0/−1) lies 1.34 eV above the valence-band top and 3.51 eV below the conduction-band bottom. No positive state was found to be stable in the gap (but no starting structure put a second hole into the first one's distortion).", "Counting from the valence-band top, the study from r²SCAN's energies, in the same gap, has (0/−1) at 2.22 eV. That study's energy at a charge of 0 isn't plain r²SCAN's, whose self-interaction tends to spread a carrier. The trapped hole's energy is taken from its orbital, as calculated in the same structure without that carrier.", "At a charge of −1, it has 3 O at 1.54 to 1.56 Å, where B had 3 O at 1.39 Å. At a charge of 0, with one unpaired electron and 91% of the atoms' spin on two O, it has 3 O at 1.47 to 1.55 Å, where B had 3 O at 1.39 Å.", "With self-interaction taken out, the study in r²SCAN traps a hole 2.22 eV from the valence-band top, at a charge of 0. Methods can differ by half an eV or more on such a carrier, even on one structure.", "HSE06 often makes so wide a gap too narrow, by a few tenths of an eV or, in the widest, by over 2 eV, so levels may lie further from one edge or both than is given, and one just inside the true gap may be missed."]}, "run_times": {"this_property": ["Our DFT code, r²SCAN single point (14 atoms, 54 k-points): 8 s on 4 vCPUs (AMD EPYC).", "Our DFT code, HSE06 single point (14 atoms, 36 k-points): 22 s on 16 vCPUs (AMD EPYC).", "Our DFT code, r²SCAN single point with band energies (14 atoms, 108 k-points, bands at 4 k-points): 9 s on 4 vCPUs (AMD EPYC).", "Our DFT code, r²SCAN DFPT Γ-point phonons, permittivity and Born charges with their ground state (14 atoms, 54 k-points, further k-points of its own for the field's response): 25 s on 16 vCPUs (AMD EPYC).", "pydefect, finite-size charge corrections, 16 runs: 2 to 3 s each on 4 vCPUs, summing to 35 s.", "Its runs, timed or not, include those on the perfect crystal, and the semilocal search for the defect's structures."]}}